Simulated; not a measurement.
{"formula": "BaNi(SeO3)2", "space_group": "Pnma", "property": "effective masses", "method": {"name": "r²SCAN+U without spin–orbit coupling or phonons, as the bare bands' conductivity masses, averaged over each edge's carriers at 300 K", "program": "The DFT code and BoltzTraP2 26.3.1"}, "notes": ["A carrier's mass is the harmonic mean over directions.", "The distance to the next band is the least at one k-point, among the states within 0.1 eV of the edge.", "The moments are held in their order, which a real crystal may have lost at 300 K. Another order, even of nearly the same energy, can halve or double a heavy mass.", "Values are capped at 50 mₑ. A heavier mass is only rough, and the interpolation's noise can make it far too light.", "These masses can depend strongly on the U, and with the same U two codes differed by a quarter in one of our tests. Real carriers in such a crystal may hop as small polarons, which are left out.", "Coordinates of k are in the reciprocal axes of the conventional cell.", "The remaining notes are on the crystal's structure and ground state.", "In our tests on oxides of divalent Mn or Ni, the gap in r²SCAN with a U was mostly too narrow, by up to 1.8 eV.", "r²SCAN+U can choose the wrong magnetic order, or give one to a crystal that really has none."], "caution": "Some of these results are doubtful; see the notes after them.", "structure": {"cell": {"a": 14.99, "b": 5.458, "c": 7.231}, "sites": [["Ba", "4c", 0.1183, 0.25, 0.0754], ["Ni", "4c", 0.3757, 0.25, 0.2085], ["Se", "4c", 0.016, 0.25, 0.6259], ["Se", "4c", 0.23, 0.25, 0.531], ["O", "4c", 0.3423, 0.25, 0.4873], ["O", "4c", 0.4068, 0.25, 0.9287], ["O", "8d", 0.0259, 0.0103, 0.7781], ["O", "8d", 0.2242, 0.0085, 0.6796]], "relaxed_in": "r²SCAN+U (U = 2.4 eV on Ni)", "starting_structure": "a guess, made by putting other elements into another crystal's structure, and relaxing or resizing it with learned potentials"}, "values": {"electron_mass_mₑ": 4.4, "electron_masses_by_direction_mₑ": {"along b": 1.7, "along a": 15, "along c": "over 50"}, "electron_density_of_states_mass_mₑ": 8.1, "effective_density_of_conduction_states_at_300_K_per_cm3": 5.8e+20, "conduction_bottom_at": "zone-boundary point k = (0, 0.5, 0.5)", "distance_to_the_next_conduction_band_of_its_spin_eV": 0.0, "hole_mass_mₑ": 3.6, "hole_masses_by_direction_mₑ": {"along c": 2.5, "along a": 3.3, "along b": 8.2}, "hole_density_of_states_mass_mₑ": 4.4, "effective_density_of_valence_states_at_300_K_per_cm3": 2.3e+20, "valence_top_at": "zone-boundary point k = (0, 0.5, 0.5)", "distance_to_the_next_valence_band_of_its_spin_eV": 0.0}, "ground_state": {"method": "r²SCAN+U", "program": "dft", "energy_above_hull_meV_per_atom": 0, "magnetic_order": "antiferromagnetic"}, "notes_on_the_results": {"notes": ["Electrons, whose edge lies at the zone-boundary point k = (0, 0.5, 0.5): 1.66 mₑ along b, 15.2 along a and 84 along c, with a harmonic mean of 4.40. Their density-of-states mass, with all bands and valleys, is 8.12 mₑ. At the edge's own wavevector, the next band of its spin lies 0.05 eV higher. Among the states within 0.1 eV of the edge, that vertical distance falls to zero.", "HSE06 puts the valence top at Γ, so the holes' masses may differ from these."], "on_the_method": {"known_error": "We have no test on magnets or on bands as narrow as its electrons' and holes', whose masses depend strongly on the functional and the U, and whose real carriers often hop as small polarons."}}, "run_times": {"this_property": ["r²SCAN+U single point with band energies, 9 runs (40 atoms, 64 k-points, spin-polarised): from 53 s (bands at 1 k-point) to 5.3 min (bands at 249 k-points) on 16 vCPUs (AMD EPYC), summing to 29 min.", "BoltzTraP2, band interpolation and Boltzmann transport (40 atoms, 30 bands, 417 irreducible k-points): 17 s on 4 vCPUs (AMD EPYC).", "Together these used 7.7 vCPU-hours."]}}